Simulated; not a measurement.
{"formula": "Rb2Hg(HF2)F4", "space_group": "C2/m", "property": "refractive index and optical absorption", "method": {"name": "r²SCAN by independent particles, moved to HSE06's gap, without excitons, local fields, phonons or spin–orbit coupling", "program": "dft", "known_error": "We have no test on magnets, and in our tests on 54 other crystals with direct gaps over 1.2 eV, it missed the refractive index measured below the gap by 3% on average."}, "notes": ["The onsets share the error of HSE06's gap. We have no test on such magnets, and in our tests on 44 magnetic insulators of 3d metals HSE06 missed the measured gap by 0.7 eV on average.", "The remaining notes are on the crystal's structure and ground state.", "r²SCAN can choose the wrong magnetic order, or give one to a crystal that really has none."], "caution": "Some of these results are doubtful; see the notes after them.", "values": {"refractive_index_at_long_wavelengths": 1.6, "electronic_permittivity": 2.56, "refractive_index_at_589_nm": 1.66, "refractive_index_at_589_nm_by_polarisation": {"along a": 1.48, "at 20° from b": 1.73, "at 39° from c": 1.75}, "birefringence_at_long_wavelengths": 0.193, "birefringence_at_589_nm": 0.264, "abbe_number": null, "onset_of_direct_absorption_at_1_per_μm_eV": 2.4, "onset_above_band_gap_eV": 0.03, "onset_of_direct_absorption_at_10_per_μm_eV": 3.85, "direct_absorption_at_589_nm_per_μm": 0, "efficiency_of_an_ideal_solar_cell_0.5_μm_thick_by_direct_absorption_percent": 3.0}, "structure": {"cell": {"a": 7.24, "b": 9.581, "c": 5.548, "beta": 121.64}, "sites": [["Rb", "4g", 0, 0.2865, 0], ["Hg", "2c", 0, 0, 0.5], ["H", "2d", 0, 0.5, 0.5], ["F", "4h", 0, 0.2144, 0.5], ["F", "4i", 0.1809, 0, 0.9346], ["F", "4i", 0.38, 0, 0.5755]], "relaxed_in": "r²SCAN", "starting_structure": "a calculated one from the Alexandria database"}, "ground_state": {"method": "r²SCAN", "program": "dft", "energy_above_hull_meV_per_atom": 26, "magnetic_order": "antiferromagnetic", "kind_of_order_is_decided_in_this_method": false}, "notes_on_the_results": {"notes": ["Every transition is moved up by 1.31 eV, which makes the least direct gap 2.40 eV, as in HSE06. The band gap in HSE06 is 2.37 eV, and without phonons nothing is absorbed between the two.", "The transition across r²SCAN's least direct gap is weak: its Kane energy 2|p|²/m is 0.02 eV, as a mean over polarisations. The first transition at that point whose mean Kane energy is 1 eV or more lies 2.90 eV higher.", "Some polarisation reaches 1 per μm at 2.40 eV, and each has done so by 3.35 eV. But they don't all reach it at once until 7.39 eV.", "Up to 9 eV, the mean ε₂, smoothed by 0.1 eV, has peaks of 2.9 at 4.0 eV, 0.94 at 4.5 eV, 5.8 at 5.3 eV and 0.98 at 8.6 eV.", "The mean index doesn't rise from 656 nm to 486, where it is 1.64 and 1.64, so it has no Abbe number.", "Sunlight (AM1.5G) offers 7.9 mA/cm² above the band gap of 2.37 eV, of which a film 500 nm thick on a mirror, with no reflection at its front, absorbs 1.6. With only the radiative loss of a perfect absorber with that gap, a film's efficiency would be 3.0%. That is as uncertain as the absorption near the edge.", "The shift exceeds the gap that it corrects, so the strength of the absorption near the edge is uncertain. Where that absorption is strong, the index is uncertain too, even at long wavelengths. In a magnet one shift for all transitions is crude, and those within an ion's own shell, which colour many such crystals, are missing. If p, d or f levels of Hg form a band edge, spin–orbit coupling mixes them, which can brighten a weak or forbidden transition, though not one that parity forbids, and can shrink the spread between polarisations.", "The remaining notes are on the crystal's structure and ground state.", "The magnetic order is undecided, since the lowest states are too close to rank with confidence.", "The gap depends on the order: in r²SCAN and on the same k-points, another state, with a net moment of 1.0 μB per formula unit, has a gap that is 0.09 eV narrower.", "At its size, the gap in r²SCAN is typically 20 to 40% too narrow, by our tests, and can be under half the real one."]}, "run_times": {"this_property": ["HSE06 single point with band energies (20 atoms, 24 k-points, bands at 7 k-points, spin-polarised): 41 s on 16 vCPUs (Intel Xeon).", "r²SCAN single point with independent-particle optics (20 atoms, 120 k-points, 60-point k-mesh for the optics, 148 bands, k·p interpolation between the k-points, spin-polarised): 43 s on 16 vCPUs (AMD EPYC).", "r²SCAN single point with independent-particle optics (20 atoms, 120 k-points, 1 k-point for the optics, 27 empty bands, spin-polarised): 88 s on 16 vCPUs (Intel Xeon).", "Together these used 46 vCPU-minutes."]}}